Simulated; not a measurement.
{"formula": "Ba3YTi2O9", "space_group": "P-3m1", "property": "Bader charges", "method": {"name": "r²SCAN, with Bader's analysis of the density", "program": "our DFT code", "known_error": "In our tests on over 100 crystals, our DFT code's and VASP's mean charges of an element differed by 0.01 e in the median, and by about 0.3 e at most, in perchlorates, where our DFT code's match a calculation with all the electrons."}, "notes": ["Sites are numbered by element in the order of the structure's list, and are given only where an element's atoms differ by 0.05 e or more.", "A Bader charge is not an oxidation state: in a salt it's usually smaller, and in an alloy it also counts how the atoms share the space.", "Our own script averages the atoms' charges, and gives any maximum of the density on a bond between two like atoms of a non-metal or metalloid to those atoms.", "Electrons between the atoms, as in an electride, count as an atom's unless the density has a maximum there.", "The remaining notes are on the crystal's structure and ground state.", "r²SCAN can give a metal moments that are too large, or that the real one lacks, and can choose the wrong order."], "caution": "The crystal's structure or ground state is in some doubt; see the notes after the results.", "structure": {"cell": {"a": 5.834, "c": 7.204}, "sites": [["Ba", "1a", 0, 0, 0], ["Ba", "2d", "1/3", "2/3", 0.32], ["Y", "1b", 0, 0, 0.5], ["Ti", "2d", "1/3", "2/3", 0.828], ["O", "3e", 0.5, 0, 0], ["O", "6i", 0.1767, 0.8233, 0.6842]], "relaxed_in": "r²SCAN", "starting_structure": "a calculated one from the Alexandria database"}, "values": {"mean_charges_e": {"Ba": 1.58, "Y": 2.19, "Ti": 2.33, "O": -1.29}, "charges_of_unlike_sites_e": {"O1": -1.24, "O2": -1.31}, "mean_basin_volumes_Å3": {"Ba": 22.0, "Y": 11.7, "Ti": 6.9, "O": 13.4}}, "ground_state": {"method": "r²SCAN", "program": "our DFT code", "energy_above_hull_meV_per_atom": 44, "magnetic_order": "ferromagnetic", "kind_of_order_is_decided_in_this_method": false}, "notes_on_the_results": {"notes": ["The remaining notes are on the crystal's structure and ground state.", "The magnetic order is undecided, since the lowest states are too close to rank with confidence.", "The ground state's Fermi level lies about 0.2 eV below a gap of about 2.9 eV, with 1 hole between them for every 15 atoms. The crystal's carriers and moments are those of holes in its anions' p bands. A functional without exact exchange spreads such holes too far, and so can a hybrid on the same symmetric structure. A real crystal would probably trap them, on single anions or in bonds between two, and not be a magnetic metal."]}, "run_times": {"this_property": ["Our DFT code, r²SCAN single point with Bader charges (15 atoms, 486 k-points, spin-polarised): 30 s on 16 vCPUs (AMD EPYC)."]}}